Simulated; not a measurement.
{"formula": "MnZn13", "space_group": "C2/m", "property": "relaxed structure and formation energy", "method": {"name": "r²SCAN", "program": "dft", "known_error": "On magnetic metals in our tests, it missed measured formation enthalpies by 0.08 eV per atom and volumes by 2% on average. Its competing phases and elements may have used any of our builds. Put on one zero, their energies agreed within 0.13 meV per atom in nine of ten, but about one magnetic run in fifty ended in another state."}, "notes": ["A learned potential took the relaxation's first steps, and DFT finished it. No distortion of lower symmetry was looked for, except any that an order of spins or orbitals brings, so the crystal may be unstable against one.", "The hull is built from a list of measured and predicted phases of these elements, in the same method. Most of those were relaxed by a learned potential and then loosely by DFT, which in a few left the potential's cell as it was.", "In our tests the cohesive energies of 22 transition metals missed by 0.4 eV per atom on average, and a compound carries its elements' errors in proportion.", "The states at the Fermi level are averaged over about 0.1 eV.", "A label such as Zn1 counts that element's sites, in the structure's order.", "The formation energy is relative to antiferromagnetic δ-Mn (lower in r²SCAN than its usual form) and hcp Zn.", "r²SCAN can give a metal moments that are too large, or that the real one lacks, and can choose the wrong order."], "caution": "Some of these results are doubtful; see the notes after them.", "values": {"formation_energy_eV_per_atom": -0.018, "energy_above_hull_meV_per_atom": 11, "cohesive_energy_eV_per_atom": 1.61, "band_gap_eV": 0.0, "states_at_fermi_level_per_eV_per_atom": 0.21, "unenhanced_sommerfeld_coefficient_mJ_per_K2_per_mol_of_atoms": 0.5, "density_g_per_cm3": 7.44, "volume_Å3_per_atom": 14.42, "magnetic_order": "antiferromagnetic", "kind_of_order_is_decided_in_this_method": true, "net_moment_μB_per_formula_unit": 0.0, "dimensions_of_bonding": 3, "is_polar": false, "nearest_neighbours_Å": {"Zn–Zn": 2.51, "Mn–Zn": 2.52}, "neighbours": {"Mn": "12 Zn (2 at 2.52 and 10 at 2.60 Å) [icosahedron]", "Zn1": "2 Mn at 2.52 Å and 10 Zn (4 at 2.68, 4 at 2.72 and 2 at 2.80 Å) [icosahedron]", "Zn2": "10 Zn at 2.51 to 2.89 Å and 1 Mn at 2.60 Å", "Zn3": "10 Zn at 2.51 to 2.76 Å", "Zn4": "12 Zn at 2.54 to 3.30 Å and 1 Mn at 2.60 Å", "Zn5": "11 Zn at 2.53 to 3.02 Å and 1 Mn at 2.60 Å"}, "lowest_mixture_of_other_formulas": [{"formula": "Zn", "share_of_atoms": 0.714}, {"formula": "MnZn3", "space_group": "Pm-3m", "share_of_atoms": 0.286, "formation_energy_eV_per_atom": -0.101, "structure_is_from": "the Materials Project"}], "energy_above_that_mixture_meV_per_atom": 11}, "structure": {"cell": {"a": 10.573, "b": 7.714, "c": 5.03, "beta": 100.21}, "sites": [["Mn", "2a", 0, 0, 0], ["Zn", "2c", 0, 0, 0.5], ["Zn", "4i", 0.2286, 0, 0.8788], ["Zn", "4i", 0.3853, 0, 0.5567], ["Zn", "8j", 0.0759, 0.2859, 0.8042], ["Zn", "8j", 0.176, 0.1852, 0.2996]], "relaxed_in": "r²SCAN", "before_relaxation": {"source": "a calculated one from the Materials Project", "space_group": "C2/m", "cell": {"a": 10.752, "b": 7.428, "c": 5.132, "beta": 101}, "sites": [["Mn", "2a", 0, 0, 0], ["Zn", "2c", 0, 0, 0.5], ["Zn", "4i", 0.2213, 0, 0.8631], ["Zn", "4i", 0.3875, 0, 0.5671], ["Zn", "8j", 0.0793, 0.3012, 0.8241], ["Zn", "8j", 0.1768, 0.1804, 0.3033]]}}, "notes_on_the_results": {"notes": ["Learned potentials relaxed some other structures of this formula and put them higher, and DFT didn't calculate them, so one may still be lower."]}, "run_times": {"relaxation_and_ground_state": ["The learned potential PET-OMat, first guess at the structure, which DFT may not use (14 atoms): 12 s on 4 vCPUs (AMD EPYC).", "r²SCAN single point (14 atoms, 54 k-points, spin-polarised): 25 s on 4 vCPUs (AMD EPYC).", "r²SCAN single point, 22 runs: from 8 s (14 atoms, 243 k-points, light settings) to 3.9 min (56 atoms, 128 k-points, spin-polarised) on 16 vCPUs, summing to 12 min.", "r²SCAN relaxation, 7 runs (spin-polarised): from 31 s (14 atoms, 192 k-points, 8 steps) to 4.7 min (56 atoms, 64 k-points, 10 steps) on 16 vCPUs (AMD EPYC), summing to 14 min.", "r²SCAN single point with band energies (28 atoms, 256 k-points, bands at 194 k-points, spin-polarised): 2.0 min on 16 vCPUs (AMD EPYC).", "Together these used 7.5 vCPU-hours."]}}